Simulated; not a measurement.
{"material": "amorphous Al₅₈Sr₂₈Si₁₄ oxynitride with 47% N", "family": "silicate glasses and oxynitrides", "design": {"base": "Al", "second": "Si", "second_percent": 14, "third": "Sr", "third_percent": 28, "fourth": null, "fourth_percent": 0, "nitrogen": 47}, "nominal_atomic_percent": {"Al": 26.88, "N": 25.22, "O": 28.44, "Si": 6.49, "Sr": 12.98}, "method": "One cell of this glass, which learned potentials quenched from the melt and DFT then relaxed. One cell's values scatter about the glass's. Springs kept the hot anions from pairing. So fast a quench leaves more disorder than a real glass has, and the composition may really crystallise or unmix. VASP then calculated the cells in r²SCAN+rVV10 at one k-point, without spin. A cell counts as relaxed if no force is over 0.15 eV/Å. A learned potential proposes how the ions follow a strain or a field, and directions in which it slides are pinned. That can leave one cell's modulus a fifth too high. The moduli are Voigt's averages, an upper bound. Neighbours are counted within 1.32 times the cation's usual distance to its three nearest anions, and their means are over the cations. The mean bond length averages each kind of bond's median. The formation energy is from the elements' crystals and molecules, whose runs had their own cutoff and k-meshes, with no correction. The electrons' responses are plain r²SCAN's. The spectrum is of independent electrons on a finer mesh, with the empty bands raised by HSE06's shift. Tauc's line is fitted where α is 30,000 to 200,000 per cm, and no gap is given where it ends well below the cells' lowest transitions. The index is at 633 nm, from ε∞ in a finite field, with that spectrum's dispersion.", "check_against_measurements": {"summary": "Against measurements on dense films and bulk glasses of oxides and oxynitrides, this method's mean error, and its root-mean-square error in a change, were: density 1% low and 5% (45 cases); Young's modulus 18% low and 21% (29 cases); index 1% high and 3% (34 cases); dielectric constant κ 3% low and 37% (76 cases); Tauc gap 13% low and 23% (31 cases, and 1 with no value). Over amorphous materials of all sorts, they were 1% high and 2% for 50 bond lengths, and 1% high and 13% for 53 coordination numbers. No formation energy or thermal conductivity was compared.", "properties": {"density": {"bar": "met", "least_change_taken_as_resolved": "12%"}, "Young's modulus": {"bar": "missed, with an error in a change of 21% (23% among films), against a bar of 11% and 64% for predicting no change", "least_change_taken_as_resolved": "26%"}, "refractive index": {"bar": "missed, with an error in a change of 4.1% among films, against a bar of 3.5% and 19% for predicting no change", "least_change_taken_as_resolved": "7%"}, "dielectric constant κ": {"bar": "missed, with an error in a change of 37% (45% among films), against a bar of 15% and 90% for predicting no change", "least_change_taken_as_resolved": "45%"}, "Tauc gap": {"bar": "missed, with an error in a change of 23%, against a bar of 9% and 39% for predicting no change", "least_change_taken_as_resolved": "26%"}, "mean bond length": {"bar": "missed, with an error in a change of 2.7% among films, against a bar of 2% and 22% for predicting no change", "least_change_taken_as_resolved": "4%"}, "mean coordination number": {"bar": "missed, with an error in a change of 13% (15% among films), against a bar of 10% and 69% for predicting no change", "least_change_taken_as_resolved": "17%"}}}, "atoms_in_the_cell": {"Al": 27, "N": 25, "O": 28, "Si": 6, "Sr": 13}, "density_g_per_cm3": 3.527, "youngs_modulus_gpa": 123.418, "mean_coordination": 4.783, "mean_bond_length_angstrom": 2.17, "formation_energy_ev_per_atom": -2.269, "static_dielectric_constant": 11.505, "refractive_index": 1.889, "tauc_gap_ev": 3.741, "bulk_modulus_gpa": 91.381, "shear_modulus_gpa": 48.403, "electronic_dielectric_constant": 3.45, "hse06_gap_between_levels_at_gamma_ev": 3.182, "failures": [], "structure_from_the_learned_potential": {"cubic_cell_side_angstrom": 11.005, "positions_angstrom": {"Al": [[8.114, 1.235, 8.394], [6.566, 0.947, 2.186], [7.751, 2.727, 0.265], [2.752, 1.521, 9.282], [1.553, 8.528, 4.111], [1.991, 3.58, 4.637], [5.067, 0.359, 7.101], [4.311, 7.131, 4.561], [9.493, 8.193, 3.877], [1.507, 7.891, 9.36], [7.3, 5.304, 0.343], [5.34, 8.197, 10.508], [6.679, 7.226, 2.446], [0.984, 3.927, 7.051], [7.697, 3.701, 3.078], [1.946, 3.817, 9.781], [0.396, 1.425, 7.067], [2.457, 6.589, 6.652], [10.716, 10.727, 3.419], [9.021, 7.833, 9.848], [4.75, 3.141, 0.43], [6.534, 3.983, 8.827], [2.051, 0.613, 4.817], [2.777, 9.774, 10.296], [9.631, 1.432, 1.822], [2.544, 9.631, 6.794], [4.918, 1.831, 4.375]], "N": [[1.457, 2.649, 8.379], [10.738, 7.438, 9.315], [10.649, 5.027, 7.689], [3.248, 2.876, 10.493], [7.923, 2.185, 2.048], [1.497, 0.116, 6.471], [1.635, 8.127, 5.957], [7.605, 3.022, 7.819], [8.145, 1.355, 10.208], [2.207, 4.843, 6.004], [6.277, 3.869, 10.633], [6.014, 3.317, 3.887], [10.527, 1.539, 3.442], [6.869, 10.86, 7.612], [3.072, 2.088, 4.258], [9.723, 10.595, 1.866], [9.817, 0.916, 7.753], [4.238, 6.816, 6.384], [0.371, 2.813, 5.685], [0.773, 4.103, 3.305], [6.886, 5.313, 2.309], [0.823, 5.05, 10.385], [6.513, 8.0, 7.247], [8.237, 8.169, 2.55], [1.578, 10.333, 3.559]], "O": [[10.715, 2.029, 0.563], [9.664, 9.838, 4.568], [8.915, 9.007, 0.062], [2.046, 8.285, 10.969], [5.79, 0.42, 3.698], [6.978, 10.356, 1.503], [5.355, 1.754, 6.074], [4.138, 0.786, 8.536], [5.67, 7.921, 3.753], [8.695, 8.815, 8.378], [4.171, 10.106, 6.208], [4.619, 7.267, 9.206], [5.574, 7.319, 1.006], [7.945, 6.458, 10.163], [0.125, 7.637, 3.394], [1.932, 6.434, 8.395], [4.325, 9.582, 0.041], [5.225, 1.598, 1.209], [9.125, 3.831, 4.163], [2.33, 9.26, 8.592], [4.33, 4.268, 1.726], [4.449, 5.502, 3.904], [9.036, 7.336, 5.338], [8.752, 4.244, 0.449], [6.575, 9.118, 9.74], [3.04, 7.773, 3.452], [5.915, 5.388, 7.942], [2.02, 0.319, 10.415]], "Si": [[5.374, 4.585, 2.947], [5.27, 6.984, 7.718], [0.335, 5.882, 8.946], [7.109, 9.242, 8.206], [8.455, 9.542, 1.521], [10.657, 3.044, 4.102]], "Sr": [[4.705, 4.208, 6.143], [5.872, 0.314, 10.235], [10.436, 9.438, 6.818], [9.969, 3.181, 9.446], [3.103, 6.442, 1.32], [1.796, 1.982, 1.695], [6.921, 9.353, 5.131], [4.248, 9.762, 2.532], [10.514, 5.502, 1.462], [8.312, 6.16, 7.272], [10.922, 5.878, 5.095], [10.373, 10.906, 10.321], [8.0, 1.95, 5.663]]}}, "structure_relaxed_by_dft": {"cubic_cell_side_angstrom": 11.009, "positions_angstrom": {"Al": [[8.098, 1.231, 8.375], [6.568, 0.942, 2.173], [7.761, 2.716, 0.263], [2.748, 1.517, 9.251], [1.552, 8.535, 4.115], [2.018, 3.574, 4.647], [5.076, 0.351, 7.092], [4.305, 7.132, 4.583], [9.488, 8.202, 3.87], [1.499, 7.891, 9.369], [7.326, 5.288, 0.343], [5.311, 8.221, 10.532], [6.654, 7.243, 2.461], [0.985, 3.934, 7.046], [7.704, 3.719, 3.056], [1.944, 3.805, 9.772], [0.398, 1.43, 7.049], [2.454, 6.583, 6.667], [10.72, 10.738, 3.425], [9.02, 7.836, 9.866], [4.757, 3.147, 0.424], [6.532, 3.978, 8.834], [2.087, 0.597, 4.831], [2.763, 9.795, 10.28], [9.635, 1.437, 1.838], [2.547, 9.626, 6.796], [4.941, 1.829, 4.373]], "N": [[1.449, 2.647, 8.36], [10.734, 7.426, 9.341], [10.645, 5.029, 7.678], [3.274, 2.88, 10.454], [7.922, 2.182, 2.047], [1.499, 0.112, 6.478], [1.64, 8.127, 5.96], [7.577, 3.017, 7.788], [8.159, 1.356, 10.193], [2.213, 4.843, 6.008], [6.297, 3.858, 10.643], [6.026, 3.329, 3.878], [10.51, 1.542, 3.459], [6.861, 10.856, 7.638], [3.09, 2.077, 4.272], [9.706, 10.608, 1.881], [9.803, 0.925, 7.709], [4.238, 6.811, 6.405], [0.366, 2.826, 5.682], [0.82, 4.101, 3.301], [6.874, 5.329, 2.285], [0.803, 5.02, 10.377], [6.514, 8.0, 7.273], [8.215, 8.188, 2.56], [1.573, 10.343, 3.572]], "O": [[10.729, 2.027, 0.586], [9.675, 9.84, 4.572], [8.932, 9.012, 0.073], [2.038, 8.306, 10.972], [5.799, 0.421, 3.683], [6.967, 10.363, 1.472], [5.387, 1.737, 6.064], [4.133, 0.763, 8.524], [5.681, 7.916, 3.804], [8.699, 8.829, 8.4], [4.172, 10.103, 6.206], [4.604, 7.281, 9.231], [5.492, 7.409, 1.076], [7.943, 6.464, 10.185], [0.122, 7.644, 3.399], [1.914, 6.439, 8.403], [4.31, 9.628, 0.02], [5.222, 1.603, 1.204], [9.163, 3.871, 4.107], [2.317, 9.259, 8.587], [4.321, 4.272, 1.72], [4.453, 5.51, 3.907], [9.014, 7.331, 5.323], [8.767, 4.23, 0.465], [6.571, 9.114, 9.768], [3.04, 7.777, 3.469], [5.92, 5.396, 7.97], [1.997, 0.336, 10.388]], "Si": [[5.371, 4.593, 2.941], [5.264, 6.988, 7.741], [0.323, 5.876, 8.947], [7.106, 9.24, 8.231], [8.445, 9.549, 1.526], [10.694, 3.051, 4.085]], "Sr": [[4.741, 4.204, 6.155], [5.869, 0.319, 10.227], [10.437, 9.438, 6.828], [9.988, 3.163, 9.449], [3.063, 6.439, 1.364], [1.834, 1.952, 1.688], [6.944, 9.358, 5.16], [4.292, 9.735, 2.51], [10.559, 5.457, 1.463], [8.306, 6.159, 7.282], [10.925, 5.882, 5.095], [10.368, 10.906, 10.329], [8.092, 1.955, 5.638]]}}, "run_times": ["melt and quench on the learned potential PET-MAD-S 1.6 (with VASP's single points, to correct its pressure), 6 runs (97 to 104 atoms): 5,603 to 7,976 s each on 4 vCPUs (AMD EPYC).", "r²SCAN+rVV10 relaxation in VASP, 6 runs (97 to 104 atoms): 249 to 495 s each on 16 vCPUs (AMD EPYC).", "r²SCAN response to a field in VASP, 4 runs (97 to 104 atoms): 796 to 2,337 s each on 16 vCPUs (AMD EPYC, Intel Xeon).", "r²SCAN+rVV10 force constants in VASP, 4 runs (97 to 104 atoms): 403 to 701 s each on 16 vCPUs (AMD EPYC, Intel Xeon).", "r²SCAN+rVV10 elastic constants in VASP, 6 runs (97 to 104 atoms): 475 to 977 s each on 16 vCPUs (AMD EPYC, Intel Xeon).", "HSE06 levels in VASP, 4 runs (97 to 104 atoms): 87 to 143 s each on 16 vCPUs (AMD EPYC).", "r²SCAN optical spectrum in VASP, 4 runs (97 to 104 atoms): 234 to 587 s each on 16 vCPUs (AMD EPYC, Intel Xeon)."]}